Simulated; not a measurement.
{"series": "Guests making the same hops into vacancies of amorphous Ta₄₀W₃₅Si₂₅, in which only the guest changes", "guest": "Si", "host": "amorphous Ta₄₀W₃₅Si₂₅", "what": "One Si atom on a site of Ta or W, hopping into a vacancy of that site's element beside it. A real glass needn't diffuse by vacancies, which can close up, above all when it's warm.", "method": "Plane-wave PAW DFT in our DFT code, in neutral cells at the host's own lattice, with a Gaussian smearing of 0.1 eV and no vibrational terms. r²SCAN relaxed the atoms to about 0.025 eV/Å, and ran climbing-image elastic bands to 0.06, at the one k-point (¼, ¼, ¼) and without the program's default test that a top has only one unstable direction. Its energies are single points with a search for lower electronic states, on a shifted 2×2×2 mesh, with a smooth cutoff centred on 510 eV, and are extrapolated to no smearing. PBEsol and RPBE have the same structures, scaled to the host's volume in that functional, with no relaxation or search of their own, so a very low barrier can come out negative. They start from r²SCAN's state, or for a foreign guest from V to Ni afresh, with a moment on it.", "search": "The learned potential PET-MAD-S 1.6 tried 24 random vacancies, each with up to three of its nearest like atoms. 22 stayed open at both ends of a hop with a barrier, and each took its easiest such hop. r²SCAN ran 12 of them for the host's own atom, and these are among those that it confirmed. So they aren't a fair sample of all its sites, and probably favour that atom over a guest. A guest starts from that atom's band. The potential also relaxed three bowed paths for it, and r²SCAN ran the lowest that went another way, if that was about as low. Other neighbours' hops, and the vacancy's way back round the guest, weren't tried.", "definitions": "The substitution energy is that of exchanging a host atom for the guest, with both elements as reservoirs. It and the binding count from any lower state to which the host relaxed once its atom was put back (host_settled_by_eV). A vacancy's formation energy is against its own element too. The binding is positive where the guest makes the vacancy cheaper to form. The barrier is the path's top over its start. The activation over the host's own atom is the guest's barrier, less that atom's on the same hop and less the binding. An element's reference is its crystal, relaxed in each functional: diamond-type Si; body-centred cubic Ta; body-centred cubic W. A rate is (kT/h) exp(−barrier/kT), with that prefactor assumed, for a guest that is already at the start. It ignores the hop back, and so is no rate of diffusion. Neighbours lie within 0.45 Å of the sum of the two covalent radii. Charges and volumes are Bader's, and are null where the program warned of unstable basins at or beside the guest, and for Be, whose charges proved erratic. Moments are Hirshfeld's, and in a host that is otherwise no magnet a small one on the cell alone may be an artefact. atoms_near lists those within 3.6 Å of the guest, by their x, y and z from it in Å. band is at the one k-point, and gives each image's distance of the guest from its start in Å, and its energy in eV. Of the other bands, an unfinished one was usually stopped as too high, so its top is no saddle, and one to no well ends under 0.05 eV below its top. band's_warnings are the program's own codes. estimated_change_at_a_relaxed_volume_eV comes from the pressures and the bulk modulus, and isn't included in any value.", "lab_check": "This sort of host hasn't been checked. In metallic glasses, changes between guests in the main method's mean activation over the host's own atom missed those in measured activation energies of diffusion by 105% of their size.", "known_errors": "Sites differ, and one guest's barriers in one host scatter by a median 60% of their mean. A missed path leaves a barrier too high. Twice as many bowed paths from another seed moved 48 barriers by a mean of 0.000 eV (0.0% of their mean size). Going from the one k-point to the mesh moved 1309 barriers of voids and vacancies by a mean of 0.05 eV (5% of their mean size), and a 3×3×3 mesh then moved 16 voids' barriers by a mean of 0.02 eV (1% of their mean size). VASP's r²SCAN, on the same structures, differed from 23 barriers by a mean of 0.005 eV (0.5% of their mean size). The test of a top's order left 13 voids' barriers unchanged, 12 of them in metallic glasses. Three more, in trial cells of nitrides, gave no comparison, as the repeat found a lower start. No larger cell was tried.", "the_host": {"cells": "3 periodic cells with no surface, chosen from four or five for a low energy and no strong Bragg peak, though so small a cell can be partly ordered or demixed. Learned potentials quenched them from the melt (NEP89, under 1 GPa, at about 4 and 60 K/ps). The learned PET-MAD-S 1.6 annealed each briefly and kept whichever of 570 or more local disturbances, swaps of unlike atoms among them, lowered it, and r²SCAN relaxed it to about zero stress. Such a glass can still settle further, and a deposited film can be more porous, less pure or crystalline.", "atoms_in_a_cell": {"Si": 25, "Ta": 40, "W": 35}, "in_r²SCAN_without_spin": {"density_g_cm3": 14.7, "one_cell's_rough_bulk_modulus_GPa": 240, "states_at_the_Fermi_level_per_eV_and_atom": 0.52, "mean_Bader_charges_e": {"Si": -0.92, "Ta": 0.78, "W": -0.23}}}, "over_the_hops": {"on_Ta_sites": {"substitution_energy_eV": {"count": 2, "mean": {"r²SCAN": 0.95, "PBEsol": 0.65, "RPBE": 0.8}, "r²SCAN's_range": [0.52, 1.37], "r²SCAN's_standard_error": 0.42, "methods'_agreement_beyond_0.05_eV": {"on_each_member's_sign": {"agree": 2, "disagree": 0}, "on_each_pair's_order": {"agree": 1, "disagree": 0}}}, "binding_to_the_vacancy_eV": {"count": 2, "mean": {"r²SCAN": -0.05, "PBEsol": -0.04, "RPBE": -0.04}, "r²SCAN's_range": [-0.2, 0.1], "r²SCAN's_standard_error": 0.15, "methods'_agreement_beyond_0.05_eV": {"on_each_member's_sign": {"agree": 2, "disagree": 0}, "on_each_pair's_order": {"agree": 1, "disagree": 0}}}, "barrier_eV": {"count": 2, "mean": {"r²SCAN": 0.19, "PBEsol": 0.13, "RPBE": 0.12}, "r²SCAN's_range": [0.11, 0.28], "r²SCAN's_standard_error": 0.08, "methods'_agreement_beyond_0.05_eV": {"on_each_member's_sign": {"agree": 1, "disagree": 0, "too_close_to_tell": 1}, "on_each_pair's_order": {"agree": 1, "disagree": 0}}}, "activation_over_the_host's_own_atom_eV": {"count": 2, "mean": {"r²SCAN": -0.7, "PBEsol": -0.7, "RPBE": -0.67}, "r²SCAN's_range": [-1.1, -0.3], "r²SCAN's_standard_error": 0.4, "methods'_agreement_beyond_0.05_eV": {"on_each_member's_sign": {"agree": 2, "disagree": 0}, "on_each_pair's_order": {"agree": 1, "disagree": 0}}}}, "on_W_sites": {"substitution_energy_eV": {"count": 2, "mean": {"r²SCAN": -0.18, "PBEsol": -0.38, "RPBE": -0.2}, "r²SCAN's_range": [-0.48, 0.11], "r²SCAN's_standard_error": 0.3, "methods'_agreement_beyond_0.05_eV": {"on_each_member's_sign": {"agree": 1, "disagree": 1}, "on_each_pair's_order": {"agree": 1, "disagree": 0}}}, "binding_to_the_vacancy_eV": {"count": 1, "mean": {"r²SCAN": 0.31, "PBEsol": 0.35, "RPBE": 0.29}, "methods'_agreement_beyond_0.05_eV": {"on_each_member's_sign": {"agree": 1, "disagree": 0}}}, "barrier_eV": {"count": 1, "mean": {"r²SCAN": 1.74, "PBEsol": 1.77, "RPBE": 1.58}, "methods'_agreement_beyond_0.05_eV": {"on_each_member's_sign": {"agree": 1, "disagree": 0}}}, "activation_over_the_host's_own_atom_eV": {"count": 1, "mean": {"r²SCAN": -1.35, "PBEsol": -1.31, "RPBE": -1.3}, "methods'_agreement_beyond_0.05_eV": {"on_each_member's_sign": {"agree": 1, "disagree": 0}}}}}, "hops": [{"hop": 1, "cell": 1, "between_sites_of": "Ta", "barrier_eV": {"r²SCAN": 0.28, "PBEsol": 0.2, "RPBE": 0.2}, "end_over_start_eV": {"r²SCAN": -0.2, "PBEsol": -0.21, "RPBE": -0.2}, "substitution_energy_eV": {"r²SCAN": 0.52, "PBEsol": 0.25, "RPBE": 0.43}, "binding_to_the_vacancy_eV": {"r²SCAN": 0.1, "PBEsol": 0.08, "RPBE": 0.09}, "activation_over_the_host's_own_atom_eV": {"r²SCAN": -0.3, "PBEsol": -0.29, "RPBE": -0.31}, "barrier_of_the_host's_own_atom_eV": {"r²SCAN": 0.47, "PBEsol": 0.41, "RPBE": 0.42}, "vacancy's_formation_energy_with_no_guest_eV": {"r²SCAN": 3.08, "PBEsol": 3.1, "RPBE": 2.87}, "log10_of_the_hop's_rate_per_s": {"100 °C": {"r²SCAN": 9.2, "PBEsol": 10.2, "RPBE": 10.1, "spread": 1.0}, "400 °C": {"r²SCAN": 11.1, "PBEsol": 11.7, "RPBE": 11.6, "spread": 0.6}}, "in_r²SCAN": {"with_no_vacancy": {"distance_from_the_site_Å": 0.5, "neighbours": {"Si": {"count": 2, "shortest_Å": 2.55, "mean_Å": 2.57}, "Ta": {"count": 5, "shortest_Å": 2.6, "mean_Å": 2.87}, "W": {"count": 3, "shortest_Å": 2.63, "mean_Å": 2.72}}, "charge_e": -0.54, "volume_Å³": 15.9, "moment_μB": 0.0}, "at_the_start": {"neighbours": {"Si": {"count": 1, "shortest_Å": 2.53, "mean_Å": 2.53}, "Ta": {"count": 3, "shortest_Å": 2.82, "mean_Å": 2.87}, "W": {"count": 3, "shortest_Å": 2.55, "mean_Å": 2.75}}, "charge_e": -0.35, "volume_Å³": 17.5, "moment_μB": 0.0, "atoms_near": "Si -1.14 0.74 -2.13; W 1.26 1.39 -1.74; W -2.60 0.04 -0.25; Si -1.56 0.92 1.97; Si 2.75 0.32 0.06; Ta 1.71 -2.18 0.56; Ta -1.60 -2.01 1.17; Ta -1.02 2.76 -0.19; W 1.73 2.45 0.69; Si 0.45 -1.65 2.89; Si -0.24 -3.44 -0.64; Ta 2.45 0.13 2.63"}, "at_the_top": {"neighbours": {"Si": {"count": 1, "shortest_Å": 2.54, "mean_Å": 2.54}, "Ta": {"count": 2, "shortest_Å": 2.71, "mean_Å": 2.71}, "W": {"count": 2, "shortest_Å": 2.6, "mean_Å": 2.65}}, "charge_e": -0.3, "volume_Å³": 18.3, "moment_μB": 0.0, "atoms_near": "Si -1.07 1.79 -1.46; W -2.42 0.83 0.46; Si -0.09 -2.70 0.11; W 1.37 2.12 -0.97; Ta 1.89 -1.44 1.30; Ta -1.46 -1.22 1.93; Si 2.87 1.09 0.83; Ta -2.42 -2.00 -0.88; Si -1.38 1.65 2.64"}, "moving_most_across_the_top": "the guest", "at_the_end": {"neighbours": {"Si": {"count": 1, "shortest_Å": 2.47, "mean_Å": 2.47}, "Ta": {"count": 2, "shortest_Å": 2.74, "mean_Å": 2.77}, "W": {"count": 4, "shortest_Å": 2.58, "mean_Å": 2.74}}, "charge_e": -0.45, "volume_Å³": 18.0, "moment_μB": 0.0}, "jump_Å": 2.19, "neighbours_left_behind": 4, "other_atoms_that_moved_over_1_Å": [], "band": [[0.0, 0.0], [0.3, 0.06], [0.7, 0.19], [1.1, 0.28], [1.5, 0.11], [2.0, -0.15], [2.2, -0.24]], "moved_with_spin": false, "rise_in_the_cell's_pressure_from_start_to_top_GPa": 0.01, "estimated_change_at_a_relaxed_volume_eV": {"barrier": 0.0}}}, {"hop": 2, "cell": 1, "between_sites_of": "W", "no_barrier": "From both sites the guest relaxed to within 1 Å of one place, so it makes no hop between them.", "no_binding": "The guest's places with and without the vacancy are 2.7 Å apart, so the difference between two sites would count as binding.", "doubts": ["At the start, the guest lies over 1 Å from its place in the hop of the host's own atom."], "substitution_energy_eV": {"r²SCAN": 0.11, "PBEsol": -0.15, "RPBE": 0.02}, "barrier_of_the_host's_own_atom_eV": {"r²SCAN": 0.33, "PBEsol": 0.24, "RPBE": 0.26}, "vacancy's_formation_energy_with_no_guest_eV": {"r²SCAN": 2.27, "PBEsol": 2.39, "RPBE": 2.11}, "in_r²SCAN": {"with_no_vacancy": {"distance_from_the_site_Å": 0.4, "neighbours": {"Si": {"count": 2, "shortest_Å": 2.32, "mean_Å": 2.49}, "Ta": {"count": 4, "shortest_Å": 2.49, "mean_Å": 2.65}, "W": {"count": 3, "shortest_Å": 2.77, "mean_Å": 2.87}}, "charge_e": -0.62, "volume_Å³": 15.0, "moment_μB": 0.0}, "at_the_start": {"neighbours": {"Ta": {"count": 5, "shortest_Å": 2.77, "mean_Å": 2.86}, "W": {"count": 3, "shortest_Å": 2.7, "mean_Å": 2.73}}, "charge_e": -0.69, "volume_Å³": 18.1, "moment_μB": 0.0, "atoms_near": "W 1.75 2.02 0.37; W 1.60 0.22 -2.20; Si -1.13 -2.52 0.17; W -1.51 -0.67 2.22; Ta -0.57 1.87 1.97; Ta 1.51 -2.29 -0.48; Ta 1.75 -0.14 2.24; Ta -1.14 -0.47 -2.61; Ta -2.88 -0.77 -0.31; Si -2.47 1.78 -1.58; Ta 0.53 -2.66 2.12"}}}, {"hop": 3, "cell": 2, "between_sites_of": "W", "barrier_eV": {"r²SCAN": 1.74, "PBEsol": 1.77, "RPBE": 1.58}, "end_over_start_eV": {"r²SCAN": 0.81, "PBEsol": 0.9, "RPBE": 0.77}, "substitution_energy_eV": {"r²SCAN": -0.48, "PBEsol": -0.62, "RPBE": -0.42}, "binding_to_the_vacancy_eV": {"r²SCAN": 0.31, "PBEsol": 0.35, "RPBE": 0.29}, "activation_over_the_host's_own_atom_eV": {"r²SCAN": -1.35, "PBEsol": -1.31, "RPBE": -1.3}, "barrier_of_the_host's_own_atom_eV": {"r²SCAN": 2.77, "PBEsol": 2.74, "RPBE": 2.59}, "vacancy's_formation_energy_with_no_guest_eV": {"r²SCAN": 1.08, "PBEsol": 1.14, "RPBE": 1.03}, "log10_of_the_hop's_rate_per_s": {"100 °C": {"r²SCAN": -10.6, "PBEsol": -11.1, "RPBE": -8.4, "spread": 2.7}, "400 °C": {"r²SCAN": 0.1, "PBEsol": -0.1, "RPBE": 1.3, "spread": 1.4}}, "in_r²SCAN": {"with_no_vacancy": {"distance_from_the_site_Å": 0.2, "neighbours": {"Si": {"count": 1, "shortest_Å": 2.56, "mean_Å": 2.56}, "Ta": {"count": 6, "shortest_Å": 2.64, "mean_Å": 2.88}, "W": {"count": 4, "shortest_Å": 2.59, "mean_Å": 2.77}}, "charge_e": -0.66, "volume_Å³": 16.0, "moment_μB": 0.0}, "at_the_start": {"neighbours": {"Si": {"count": 1, "shortest_Å": 2.45, "mean_Å": 2.45}, "Ta": {"count": 6, "shortest_Å": 2.66, "mean_Å": 2.84}, "W": {"count": 3, "shortest_Å": 2.54, "mean_Å": 2.66}}, "charge_e": -0.8, "volume_Å³": 16.1, "moment_μB": 0.0, "atoms_near": "Si -0.62 -2.36 -0.29; W 1.89 0.69 1.56; Ta -1.56 0.13 -2.16; W -1.81 1.98 0.17; Ta -2.39 -0.87 0.97; W -0.59 0.96 2.51; Ta 2.05 -1.96 0.25; Ta 0.63 2.46 -1.38; Ta 0.06 -1.84 2.27; Ta 1.29 -0.21 -2.68; Si 2.83 0.48 -0.82; Si 0.51 2.99 1.13"}, "at_the_top": {"neighbours": {"Ta": {"count": 6, "shortest_Å": 2.63, "mean_Å": 2.78}}, "charge_e": -0.75, "volume_Å³": 19.4, "moment_μB": 0.0, "atoms_near": "Ta -1.33 1.98 -1.10; Ta 2.28 -0.30 1.29; Ta 0.57 -2.54 -0.80; Si -1.41 -1.34 1.92; Ta 1.49 1.63 -1.67; Ta -2.61 -0.94 -0.39; Ta -2.18 1.04 2.02; Si -1.34 -1.76 -2.46; Ta 0.32 -0.11 3.33; W 2.42 -0.94 -2.16; Si -1.57 -3.16 0.53"}, "moving_most_across_the_top": "the guest", "at_the_end": {"neighbours": {"Si": {"count": 2, "shortest_Å": 2.4, "mean_Å": 2.52}, "Ta": {"count": 6, "shortest_Å": 2.54, "mean_Å": 2.78}, "W": {"count": 1, "shortest_Å": 2.59, "mean_Å": 2.59}}, "charge_e": -0.82, "volume_Å³": 17.0, "moment_μB": 0.0}, "jump_Å": 2.93, "neighbours_left_behind": 6, "other_atoms_that_moved_over_1_Å": [], "band": [[0.0, 0.0], [0.2, 0.25], [0.3, 1.05], [0.7, 1.37], [1.6, 1.73], [2.0, 1.77], [2.5, 1.64], [2.6, 0.89], [2.8, 0.78], [2.9, 0.81]], "band's_warnings": ["neb_end_point"], "moved_with_spin": false, "rise_in_the_cell's_pressure_from_start_to_top_GPa": 0.83, "estimated_change_at_a_relaxed_volume_eV": {"barrier": 0.07}}}, {"hop": 4, "cell": 3, "between_sites_of": "Ta", "doubts": ["Some of these results are doubtful; see the notes after them."], "barrier_eV": {"r²SCAN": 0.11, "PBEsol": 0.07, "RPBE": 0.04}, "end_over_start_eV": {"r²SCAN": -0.67, "PBEsol": -0.55, "RPBE": -0.58}, "substitution_energy_eV": {"r²SCAN": 1.37, "PBEsol": 1.05, "RPBE": 1.18}, "binding_to_the_vacancy_eV": {"r²SCAN": -0.2, "PBEsol": -0.17, "RPBE": -0.18}, "activation_over_the_host's_own_atom_eV": {"r²SCAN": -1.1, "PBEsol": -1.1, "RPBE": -1.03}, "barrier_of_the_host's_own_atom_eV": {"r²SCAN": 1.41, "PBEsol": 1.34, "RPBE": 1.25}, "vacancy's_formation_energy_with_no_guest_eV": {"r²SCAN": 2.66, "PBEsol": 2.61, "RPBE": 2.42}, "log10_of_the_hop's_rate_per_s": {"100 °C": {"r²SCAN": 11.4, "PBEsol": 12.0, "RPBE": 12.4, "spread": 1.0}, "400 °C": {"r²SCAN": 12.3, "PBEsol": 12.6, "RPBE": 12.9, "spread": 0.6}}, "in_r²SCAN": {"with_no_vacancy": {"distance_from_the_site_Å": 0.6, "neighbours": {"Si": {"count": 2, "shortest_Å": 2.43, "mean_Å": 2.45}, "Ta": {"count": 4, "shortest_Å": 2.7, "mean_Å": 2.79}, "W": {"count": 3, "shortest_Å": 2.68, "mean_Å": 2.69}}, "charge_e": -0.38, "volume_Å³": 14.8, "moment_μB": 0.0}, "at_the_start": {"neighbours": {"Si": {"count": 2, "shortest_Å": 2.4, "mean_Å": 2.44}, "Ta": {"count": 3, "shortest_Å": 2.71, "mean_Å": 2.85}, "W": {"count": 3, "shortest_Å": 2.67, "mean_Å": 2.71}}, "charge_e": -0.24, "volume_Å³": 15.5, "moment_μB": 0.0, "atoms_near": "Si 1.14 -2.08 -0.39; Si -2.40 -0.47 -0.43; W 1.05 -1.26 2.11; W -1.64 0.37 2.12; Ta -1.23 1.26 -2.06; W 1.10 -0.41 -2.48; Si 2.09 1.18 1.55; Ta -1.37 -2.24 1.24; Si -0.07 2.38 1.68; Ta -1.02 -1.90 -2.00; W -2.34 2.27 0.32"}, "at_the_top": {"neighbours": {"Si": {"count": 3, "shortest_Å": 2.49, "mean_Å": 2.57}, "Ta": {"count": 2, "shortest_Å": 2.79, "mean_Å": 2.9}, "W": {"count": 4, "shortest_Å": 2.67, "mean_Å": 2.9}}, "charge_e": -0.08, "volume_Å³": 16.0, "moment_μB": 0.0, "atoms_near": "Si 1.49 0.58 1.91; Si 0.54 -2.52 -0.30; Si -0.67 1.82 1.78; W 0.54 -1.03 -2.41; Ta -1.79 0.63 -2.04; W 0.48 -1.84 2.18; W 1.24 2.68 0.44; Si -2.79 -1.02 -0.33; Ta 0.89 1.86 -2.19; W -2.15 -0.25 2.15; Si -1.10 2.87 -0.87; W -2.90 1.64 0.37"}, "moving_most_across_the_top": "the guest", "at_the_end": {"neighbours": {"Si": {"count": 1, "shortest_Å": 2.59, "mean_Å": 2.59}, "Ta": {"count": 1, "shortest_Å": 2.6, "mean_Å": 2.6}, "W": {"count": 4, "shortest_Å": 2.49, "mean_Å": 2.59}}, "charge_e": -0.36, "volume_Å³": 16.6, "moment_μB": 0.0}, "jump_Å": 2.24, "neighbours_left_behind": 7, "other_atoms_that_moved_over_1_Å": [], "band": [[0.0, 0.0], [0.2, 0.03], [0.8, 0.13], [1.3, 0.07], [1.9, -0.31], [2.2, -0.55], [2.2, -0.6]], "band's_warnings": ["neb_end_point"], "moved_with_spin": false, "rise_in_the_cell's_pressure_from_start_to_top_GPa": 0.07, "estimated_change_at_a_relaxed_volume_eV": {"barrier": 0.0}}, "notes_on_the_results": {"doubts": ["At the end, the guest lies over 1 Å from its place in the hop of the host's own atom."]}}], "run_times": ["r²SCAN relaxations and elastic bands in our DFT code, for a hop into a vacancy, 6 runs (99 atoms): 29 to 59 s each on one H100.", "searches for lower electronic states, and single points in r²SCAN, PBEsol and RPBE, in our DFT code, 6 runs (99 to 100 atoms): 38 to 137 s each on one H200.", "a search for paths on the learned potential PET-MAD-S 1.6, 4 runs (99 atoms): 75 to 805 s each on 4 vCPUs (AMD EPYC).", "searches for lower electronic states, and single points in r²SCAN, PBEsol and RPBE, in our DFT code, 9 runs (99 to 100 atoms): 41 to 124 s each on one H100.", "r²SCAN relaxations in our DFT code, of a guest on the host's site, 4 runs (100 atoms): 268 to 1,229 s each on 8 vCPUs (Intel Xeon).", "r²SCAN relaxations and elastic bands in our DFT code, for a hop into a vacancy, 2 runs (99 atoms): 36 to 38 s each on one H200.", "r²SCAN relaxation of an element's crystal in our DFT code, 3 runs (1 to 2 atoms): 6 to 11 s each on 8 vCPUs (AMD EPYC).", "PBEsol relaxation of an element's crystal in our DFT code, 3 runs (1 to 2 atoms): 5 to 8 s each on 8 vCPUs (AMD EPYC).", "RPBE relaxation of an element's crystal in our DFT code, 3 runs (1 to 2 atoms): 6 to 9 s each on 8 vCPUs (AMD EPYC)."]}